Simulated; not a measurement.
{"formula": "Tl2AgCuCl6", "space_group": "I4/mmm", "property": "altermagnetism and spin splitting", "method": {"name": "r²SCAN+U+rVV10 (U = 3 eV on Cu)", "program": "dft", "known_error": "Its classing of a given order agreed with a second analysis for all 137 antiferromagnets in our tests, so it is as sure as the calculated order and structure."}, "notes": ["These values belong to the calculated collinear order, which may well not be the real one, and another order would have others.", "The values leave out spin–orbit coupling.", "The remaining notes are on the crystal's structure and ground state.", "r²SCAN+U+rVV10 can choose the wrong magnetic order, or give one to a crystal that really has none."], "caution": "The crystal's structure or ground state is in some doubt; see the notes after the results.", "structure": {"cell": {"a": 6.899, "c": 10.056}, "sites": [["Tl", "4d", 0, 0.5, 0.25], ["Ag", "2a", 0, 0, 0], ["Cu", "2b", 0, 0, 0.5], ["Cl", "4e", 0, 0, 0.241], ["Cl", "8h", 0.2658, 0.2658, 0]], "relaxed_in": "r²SCAN+U+rVV10 (U = 3 eV on Cu)", "starting_structure": "a calculated one from the Alexandria database"}, "values": {"is_altermagnet": false, "largest_spin_moment_within_a_sphere_μB": 0.29}, "ground_state": {"method": "r²SCAN+U+rVV10", "program": "dft", "energy_above_hull_meV_per_atom": 28, "magnetic_order": "antiferromagnetic"}, "notes_on_the_results": {"notes": ["In the calculated order, spins are opposed in all of the Cu–Cu pairs at 6.90 Å and in half at 7.01 Å. The real crystal's pattern can be another.", "It isn't an altermagnet, since a translation takes one spin's atoms to the other's, which makes the two spins' bands the same at every k-point. None of the orders that were searched is one.", "The remaining notes are on the crystal's structure and ground state.", "In its magnetic order, a distortion strains the crystal by up to 0.8% and shifts atoms by up to 0.04 Å, which is averaged out in the structure that is given.", "The crystal comes out as a metal with its U, which suits insulators: a U favours moments, and an order of charges or orbitals that would open a gap can be missed."]}}